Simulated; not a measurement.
{"subject": "A step of wet etching: the Si–Sn bond of Si(OH)₃–SnH₃, attacked in water by OH⁻, with 3 further water molecules", "context": "The cluster is a free molecule that stands for one site of SiGeSn, with no lattice to hold it. The etchant is met in TMAH, KOH and ammonia baths. Clusters and etchants are crossed systematically, so this needn't be a workable etch, and one step's rate isn't a film's etch rate.", "cluster_smiles": "O[Si:1](O)(O)[SnH3:2]", "etchant_smiles": "[OH-:3]", "numbered_atoms": "1 is the centre, 2 leaves it, and 3 or an atom like it attacks. Protons on N, O, S and halogens are free to move, so the names are of the starting forms.", "total_charge": -1, "method": {"search": "A learned potential (OrbMol-v2), with a correction for the solvent that we fitted to DFT, searched at random for the complexes, intermediates and saddles, with protons passing directly or by way of the other molecules. It kept only paths on which the named etchant breaks the named bond, though a water may bind the centre too, and which leave the cluster's other bonds whole. So an attack by another of the molecules, on another bond or on a capping group may be faster. Most of that search ran on a quicker network that we taught to copy the potential, which then refined the lowest. All structures are closed shells, so no path by way of radicals, or of the solid's own electrons and holes, was searched.", "structures_and_vibrations": "B3LYP-D4 in PySCF, in a C-PCM continuum of water with SMD's radii (but at least 2 Å for metals), then converged the lowest candidates, followed each saddle downhill to both its ends by relaxations in short steps, and gave the vibrations, by differences of its forces. Its basis is def2-SVP on H to F, and def2-TZVP on heavier atoms without the main groups' f functions, with diffuse functions on N, chalcogens and halogens. Every structure, vibration and energy here is from DFT or beyond. ", "energies": "Final energies are single points by PySCF, in the def2-TZVPD basis with density fitting, in SMD's continuum of water at 25 °C, with SMD18's radii for Br and I and at least 2 Å for each metal. Elements past Kr have def2's scalar-relativistic core potentials, and there is no other relativity, no spin–orbit coupling and no counterpoise correction. The second continuum is C-PCM, with 1.2 times the van der Waals radii (1.32 Å for H, and at least 2.4 Å for metals) and no surface tensions. The values in a vacuum are on the same structures. There most ions with two or more negative charges don't bind their last electrons, which only the basis holds in. CCSD(T) is a composite estimate of its basis limit in a vacuum, with ωB97M-V's solvation energy added: Hartree–Fock in quadruple zeta, MP2's correlation extrapolated from triple and quadruple zeta (both by PySCF), and Psi4's DLPNO-CCSD(T) less its local MP2 in triple zeta, with its normal cut-offs, but for a tight one on pairs and looser ones on triples. The bases are jun-cc-pV(n+d)Z for H, B to F and Al to Cl, cc-pwCVnZ for the d block, and aug-cc-pwCVnZ less its highest diffuse shell for the heavier p block, with core potentials from Cu on. The d block's outer cores and the heavier p block's d shells are correlated, and other cores are frozen. On 14 small reactions of ours, the local approximation was 0.014 eV (0.6% of their mean size) from canonical CCSD(T) on average, and at most 0.04 eV (3%), and bound every complex a little too weakly.", "charges_and_bond_orders": "Charges, Wiberg's bond orders (both in intrinsic atomic orbitals) and frontier levels are ωB97M-V's in SMD. Atoms are numbered by their lines in that point's own structure, and angles are in degrees.", "free_energies": "A free energy adds to each method's energy the zero-point and thermal terms of a rigid rotor and harmonic oscillator, with Grimme's free-rotor entropy for soft modes, at 1 mol/L. Each state is the lowest arrangement that was found for it, with no symmetry number or entropy of conformers, so values are for one bond. Changes of conformer and of hydrogen bonds, the moves of protons away from an intermediate's centre or within the reactants' and products' complexes, and a metal's uptake of water are all taken to be fast.", "barriers_and_rates": "The barrier is the largest rise in free energy along the path, from the separate reactants, their complex, or any intermediate that is reached before that rise's top. B3LYP-D4, with estimated thermal terms, judges which minima off the path are so reached. But where such a minimum seemed deep enough to raise the barrier, and its way in lay within about 30 kJ/mol of that top, ωB97M-V at 25 °C settles it for all methods. Every method's barrier is along the path that is lowest by ωB97M-V, which needn't be its own lowest. Rates are Eyring's, with no tunnelling or recrossing. The continuum is that of pure water at 25 °C at every temperature, which is a rough stand-in for a hot or concentrated bath, and its own entropy is counted in the energy. Bringing molecules together costs a gas's entropy here, so a barrier from the separate reactants probably grows too fast with temperature, by roughly 15 kJ/mol in 100 K, and these rates give no reliable activation energy."}, "known_errors": "These calculations missed their check against measurements, in every method. On 31 measured rates of molecules in water, ωB97M-V's barriers are 13 kJ/mol (17%) off on average, which is over a hundredfold in rate. It orders 49 of 53 clearly different pairs of molecules' rates rightly, but its differences are about as far off as the measured ones are large. Against 19 etch rates of Si, Ge and their compounds, each taken as one site's barrier, it's 27 kJ/mol (30%) off, and orders only 16 of 21 clear pairs rightly, so it doesn't predict selectivities. Its 22 activation energies are 30 kJ/mol (51%) too low on average. No molecule tested an oxidation, fluoride's attack on Si, or any bond of Si or Ge but Si–O, and nothing tested HfO₂, ZrO₂, a low-k film or any III–V compound but AlN. Water's own path also runs in such a bath, so a barrier above water's doesn't mean that this etchant slows the step. In our own tests, three new searches in place of the one, with an earlier and less thorough way of following them up, moved 102 barriers by 4 kJ/mol (6%) on average, 13 of them by over 10, and by at most 26. Converging and vibrating the structures again in a triple-zeta basis on every atom moved 21 smaller cases' barriers by 1.2 kJ/mol (1.4%) on average, and by at most 4. The forces leave out the grid's response. Adding it, on a finer grid, moved 34 structures' free energies by 0.3 kJ/mol on average (0.4% of a typical barrier), and by at most 3.", "separate_reactants": {"about": "The zero of every level is the cluster alone at 1 mol/L, and the etchant together with its waters at 1 mol/L, each in the continuum.", "cluster": {"centre": "Si2", "centre's_charge": 1.52, "centre's_neighbours": [{"atoms": "Si2–Sn5", "group": "SnH₃, which leaves", "length_ang": 2.579, "bond_order": 0.88, "charge": 0.41}, {"atoms": "Si2–O1", "group": "OH", "length_ang": 1.648, "bond_order": 0.74, "charge": -0.92, "hydrogen_bonds_accepted": 0, "angle_from_the_leaving_atom": 112}, {"atoms": "Si2–O3", "group": "OH", "length_ang": 1.648, "bond_order": 0.74, "charge": -0.92, "hydrogen_bonds_accepted": 0, "angle_from_the_leaving_atom": 113}, {"atoms": "Si2–O4", "group": "OH", "length_ang": 1.647, "bond_order": 0.74, "charge": -0.92, "hydrogen_bonds_accepted": 0, "angle_from_the_leaving_atom": 112}], "highest_filled_eV": -9.431, "lowest_empty_eV": 0.665}, "etchant_with_its_waters": {"molecules": "OH⁻ + 3 H₂O", "highest_filled_eV": -9.85}}, "mechanism": "associative: the centre takes a new group, and the bond breaks afterwards", "lowest_path_found": [{"point": "the reactants' complex", "molecules": "SiSnH₅O₃⁻ + 4 H₂O", "free_energy_at_25_C_kJ_per_mol": {"ωB97M-V": -16.1, "PBE0-D3(BJ)": -18.3, "r²SCAN-D4": -22.8, "LC-ωPBE-D3(BJ)": -9.3, "ωB97M-V in C-PCM": -20.3}, "energy_without_thermal_terms_by_ωB97M-V_kJ_per_mol": -96.2, "centre": "Si2", "centre's_charge": 1.51, "centre's_neighbours": [{"atoms": "Si2–Sn5", "group": "SnH₃, which leaves", "length_ang": 2.597, "bond_order": 0.82, "charge": 0.31}, {"atoms": "Si2–O1", "group": "O", "length_ang": 1.59, "bond_order": 0.97, "charge": -1.08, "hydrogen_bonds_accepted": 2, "angle_from_the_leaving_atom": 110}, {"atoms": "Si2–O3", "group": "OH", "length_ang": 1.656, "bond_order": 0.72, "charge": -0.95, "hydrogen_bonds_accepted": 0, "angle_from_the_leaving_atom": 108}, {"atoms": "Si2–O4", "group": "OH", "length_ang": 1.67, "bond_order": 0.69, "charge": -0.92, "hydrogen_bonds_accepted": 0, "angle_from_the_leaving_atom": 108}]}, {"point": "saddle 1", "what": "Between the two ends of its descents, Si2–O6 forms and H11 moves from O6 to O3.", "unstable_mode_per_cm": "140i", "that_mode_mostly_changes": ["Si2–O6"], "free_energy_at_25_C_kJ_per_mol": {"ωB97M-V": 33.9, "PBE0-D3(BJ)": 38.8, "r²SCAN-D4": 30.7, "LC-ωPBE-D3(BJ)": 42.7, "ωB97M-V in C-PCM": 25.7}, "energy_without_thermal_terms_by_ωB97M-V_kJ_per_mol": -44.6, "centre": "Si2", "centre's_charge": 1.48, "centre's_neighbours": [{"atoms": "Si2–Sn5", "group": "SnH₃, which leaves", "length_ang": 2.561, "bond_order": 0.87, "charge": 0.4}, {"atoms": "Si2–O1", "group": "OH", "length_ang": 1.686, "bond_order": 0.68, "charge": -0.94, "hydrogen_bonds_accepted": 0, "angle_from_the_leaving_atom": 99}, {"atoms": "Si2–O3", "group": "OH", "length_ang": 1.668, "bond_order": 0.71, "charge": -0.92, "hydrogen_bonds_accepted": 0, "angle_from_the_leaving_atom": 119}, {"atoms": "Si2–O4", "group": "OH", "length_ang": 1.649, "bond_order": 0.75, "charge": -0.93, "hydrogen_bonds_accepted": 0, "angle_from_the_leaving_atom": 117}, {"atoms": "Si2–O6", "group": "OH", "length_ang": 2.46, "bond_order": 0.18, "charge": -0.91, "hydrogen_bonds_accepted": 2, "angle_from_the_leaving_atom": 78}]}, {"point": "intermediate 1", "what": "an adduct", "molecules": "SiSnH₇O₄⁻ + 3 H₂O", "free_energy_at_25_C_kJ_per_mol": {"ωB97M-V": 5.0, "PBE0-D3(BJ)": 13.3, "r²SCAN-D4": 6.0, "LC-ωPBE-D3(BJ)": 16.3, "ωB97M-V in C-PCM": 1.0}, "energy_without_thermal_terms_by_ωB97M-V_kJ_per_mol": -75.8, "centre": "Si2", "centre's_charge": 1.53, "centre's_neighbours": [{"atoms": "Si2–Sn5", "group": "SnH₃, which leaves", "length_ang": 2.624, "bond_order": 0.79, "charge": 0.29}, {"atoms": "Si2–O1", "group": "OH", "length_ang": 1.748, "bond_order": 0.59, "charge": -0.96, "hydrogen_bonds_accepted": 0, "angle_from_the_leaving_atom": 87}, {"atoms": "Si2–O3", "group": "OH", "length_ang": 1.698, "bond_order": 0.68, "charge": -0.93, "hydrogen_bonds_accepted": 0, "angle_from_the_leaving_atom": 123}, {"atoms": "Si2–O4", "group": "OH", "length_ang": 1.682, "bond_order": 0.7, "charge": -0.94, "hydrogen_bonds_accepted": 0, "angle_from_the_leaving_atom": 120}, {"atoms": "Si2–O6", "group": "OH", "length_ang": 1.84, "bond_order": 0.48, "charge": -0.86, "hydrogen_bonds_accepted": 2, "angle_from_the_leaving_atom": 88}]}, {"point": "saddle 2", "what": "Between the two ends of its descents, Si2–Sn5 breaks.", "unstable_mode_per_cm": "134i", "that_mode_mostly_changes": ["Si2–Sn5"], "free_energy_at_25_C_kJ_per_mol": {"ωB97M-V": 22.9, "PBE0-D3(BJ)": 29.5, "r²SCAN-D4": 21.3, "LC-ωPBE-D3(BJ)": 43.5, "ωB97M-V in C-PCM": 12.2}, "energy_without_thermal_terms_by_ωB97M-V_kJ_per_mol": -56.3, "centre": "Si2", "centre's_charge": 1.69, "centre's_neighbours": [{"atoms": "Si2–Sn5", "group": "SnH₃, which leaves", "length_ang": 2.882, "bond_order": 0.54, "charge": 0.05}, {"atoms": "Si2–O1", "group": "OH", "length_ang": 1.702, "bond_order": 0.67, "charge": -0.92, "hydrogen_bonds_accepted": 0, "angle_from_the_leaving_atom": 87}, {"atoms": "Si2–O3", "group": "OH", "length_ang": 1.664, "bond_order": 0.71, "charge": -0.93, "hydrogen_bonds_accepted": 0, "angle_from_the_leaving_atom": 105}, {"atoms": "Si2–O4", "group": "OH", "length_ang": 1.715, "bond_order": 0.64, "charge": -0.9, "hydrogen_bonds_accepted": 1, "angle_from_the_leaving_atom": 142}, {"atoms": "Si2–O6", "group": "OH", "length_ang": 1.724, "bond_order": 0.62, "charge": -0.91, "hydrogen_bonds_accepted": 1, "angle_from_the_leaving_atom": 79}]}, {"point": "intermediate 2", "what": "an intermediate with the bond broken and a new group on the centre", "molecules": "SiH₄O₄ + SnH₃⁻ + 3 H₂O", "free_energy_at_25_C_kJ_per_mol": {"ωB97M-V": -82.6, "PBE0-D3(BJ)": -82.3, "r²SCAN-D4": -92.3, "LC-ωPBE-D3(BJ)": -55.3, "ωB97M-V in C-PCM": -94.2}, "energy_without_thermal_terms_by_ωB97M-V_kJ_per_mol": -155.4, "centre": "Si2", "centre's_charge": 1.94, "centre's_neighbours": [{"atoms": "Si2–Sn5", "group": "SnH₃, which leaves", "length_ang": 4.572, "bond_order": 0, "charge": -0.09}, {"atoms": "Si2–O1", "group": "OH", "length_ang": 1.642, "bond_order": 0.74, "charge": -0.93, "hydrogen_bonds_accepted": 0, "angle_from_the_leaving_atom": 60}, {"atoms": "Si2–O3", "group": "OH", "length_ang": 1.622, "bond_order": 0.79, "charge": -0.94, "hydrogen_bonds_accepted": 0, "angle_from_the_leaving_atom": 154}, {"atoms": "Si2–O4", "group": "OH", "length_ang": 1.639, "bond_order": 0.75, "charge": -0.93, "hydrogen_bonds_accepted": 0, "angle_from_the_leaving_atom": 61}, {"atoms": "Si2–O8", "group": "OH", "length_ang": 1.645, "bond_order": 0.72, "charge": -0.92, "hydrogen_bonds_accepted": 1, "angle_from_the_leaving_atom": 98}]}, {"point": "saddle 3", "what": "Between the two ends of its descents, H20 moves from O8 to Sn5.", "unstable_mode_per_cm": "1095i", "that_mode_mostly_changes": ["O8–H20", "Sn5–H20"], "free_energy_at_25_C_kJ_per_mol": {"ωB97M-V": -36.2, "PBE0-D3(BJ)": -34.7, "r²SCAN-D4": -50.4, "LC-ωPBE-D3(BJ)": -21.3, "ωB97M-V in C-PCM": -43.7}, "energy_without_thermal_terms_by_ωB97M-V_kJ_per_mol": -101.5, "centre": "Si2", "centre's_charge": 1.9, "centre's_neighbours": [{"atoms": "Si2–Sn5", "group": "SnH₄, which leaves", "length_ang": 4.232, "bond_order": 0, "charge": 0.22}, {"atoms": "Si2–O1", "group": "OH", "length_ang": 1.673, "bond_order": 0.67, "charge": -0.9, "hydrogen_bonds_accepted": 1, "angle_from_the_leaving_atom": 68}, {"atoms": "Si2–O3", "group": "OH", "length_ang": 1.642, "bond_order": 0.74, "charge": -0.95, "hydrogen_bonds_accepted": 0, "angle_from_the_leaving_atom": 126}, {"atoms": "Si2–O4", "group": "OH", "length_ang": 1.652, "bond_order": 0.72, "charge": -0.93, "hydrogen_bonds_accepted": 0, "angle_from_the_leaving_atom": 127}, {"atoms": "Si2–O8", "group": "O", "length_ang": 1.599, "bond_order": 0.9, "charge": -1.04, "hydrogen_bonds_accepted": 2, "angle_from_the_leaving_atom": 44}], "other_changing_bonds": [{"atoms": "Sn5–H20", "length_ang": 1.889, "bond_order": 0.69}, {"atoms": "O8–H20", "length_ang": 1.386, "bond_order": 0.26}]}, {"point": "the products' complex", "molecules": "SiH₃O₄⁻ + SnH₄ + 3 H₂O", "free_energy_at_25_C_kJ_per_mol": {"ωB97M-V": -103.8, "PBE0-D3(BJ)": -88.0, "r²SCAN-D4": -100.2, "LC-ωPBE-D3(BJ)": -95.0, "ωB97M-V in C-PCM": -95.3}, "energy_without_thermal_terms_by_ωB97M-V_kJ_per_mol": -167.3, "centre": "Si2", "centre's_charge": 1.88, "centre's_neighbours": [{"atoms": "Si2–Sn5", "group": "SnH₄, which leaves", "length_ang": 4.428, "bond_order": 0, "charge": 0.63}, {"atoms": "Si2–O1", "group": "OH", "length_ang": 1.669, "bond_order": 0.68, "charge": -0.93, "hydrogen_bonds_accepted": 0}, {"atoms": "Si2–O3", "group": "OH", "length_ang": 1.665, "bond_order": 0.69, "charge": -0.94, "hydrogen_bonds_accepted": 0}, {"atoms": "Si2–O4", "group": "O", "length_ang": 1.586, "bond_order": 0.96, "charge": -1.09, "hydrogen_bonds_accepted": 2}, {"atoms": "Si2–O6", "group": "OH", "length_ang": 1.649, "bond_order": 0.72, "charge": -0.96, "hydrogen_bonds_accepted": 0}]}], "barrier": {"at_25_C_kJ_per_mol": {"ωB97M-V": 50.0, "PBE0-D3(BJ)": 57.1, "r²SCAN-D4": 53.5, "LC-ωPBE-D3(BJ)": 52.8, "ωB97M-V in C-PCM": 50.5}, "range_over_the_methods_kJ_per_mol": 7.1, "that_range_as_percent_of_ωB97M-V's_barrier": 14, "by_ωB97M-V_it_runs": "from the reactants' complex to saddle 1", "its_parts_by_ωB97M-V_kJ_per_mol": {"energy_in_a_vacuum": 38.8, "the_continuum": 12.8, "zero_point_energy": -4.5, "thermal_enthalpy": -2.5, "minus_T_times_entropy": 5.3}, "the_same_rise_by_the_structures'_B3LYP-D4_kJ_per_mol": 63.5}, "rates": [{"celsius": 25, "barrier_by_ωB97M-V_kJ_per_mol": 50.0, "log10_of_the_rate_per_second_with_1_mol_per_L_of_etchant": {"ωB97M-V": 4.0, "PBE0-D3(BJ)": 2.8, "r²SCAN-D4": 3.4, "LC-ωPBE-D3(BJ)": 3.5, "ωB97M-V in C-PCM": 4.0}, "log10_of_the_dilute_rate_constant_from_the_separate_reactants_by_ωB97M-V_L_per_mol_s": 6.9}, {"celsius": 80, "barrier_by_ωB97M-V_kJ_per_mol": 50.7, "log10_of_the_rate_per_second_with_1_mol_per_L_of_etchant": {"ωB97M-V": 5.4, "PBE0-D3(BJ)": 4.3, "r²SCAN-D4": 4.8, "LC-ωPBE-D3(BJ)": 4.7, "ωB97M-V in C-PCM": 5.3}}], "net_reaction": {"about": "That bond's reaction with the neutral reagent, between separate molecules in the continuum with no explicit water, each at 1 mol/L but for water, which is pure. Against eight measured equilibria, ωB97M-V's net reactions are 28 kJ/mol (109%) too favourable for the four in which HF replaces a borate's OH, and 6 (47%) off on average for the rest.", "smiles": "O + O[Si](O)(O)[SnH3] >> O[Si](O)(O)O + [SnH4]", "free_energy_at_25_C_kJ_per_mol": {"ωB97M-V": -107.8, "PBE0-D3(BJ)": -91.9, "r²SCAN-D4": -105.2, "LC-ωPBE-D3(BJ)": -100.3, "CCSD(T)": -104.4, "ωB97M-V in C-PCM": -111.6}, "energy_without_thermal_terms_by_ωB97M-V_kJ_per_mol": -91.6}, "other_saddles_or_held_points": {"about": "These are the structures' own B3LYP-D4 energies, with no thermal terms, above the reactants' complex. None is on the paths above.", "list": [{"between": ["the products' complex", "an intermediate with the bond broken and a new group on the centre"], "is_a_saddle": true, "energy_kJ_per_mol": 43.1, "changing_bonds_ang": ["Sn–H 2.01", "O–H 1.23"]}, {"between": ["the reactants' complex", "an intermediate with the bond broken and a new group on the centre"], "is_a_saddle": true, "energy_kJ_per_mol": 78.2, "changing_bonds_ang": ["Si–Sn 2.79", "Si–O 2.02"]}, {"between": ["the reactants' complex", "intermediate 2"], "is_a_saddle": true, "energy_kJ_per_mol": 81.4, "changing_bonds_ang": ["Si–Sn 2.92", "Si–O 1.94"]}]}, "starts_in_the_search": 8416, "series": ["M(OH)₃–M′H₃, in which what changes is the elements M and M′", "Si(OH)₃–SnH₃ with each etchant"], "structures_ang": {"the separate cluster": ["O 0.741 -1.498 -1.306", "Si 0.299 0.005 -0.796", "O -0.812 0.553 -1.881", "O 1.630 0.961 -0.966", "Sn -0.602 -0.007 1.621", "H 0.103 -2.224 -1.229", "H -1.271 1.389 -1.703", "H 2.364 0.856 -0.341", "H -1.789 -1.231 1.830", "H 0.660 -0.303 2.747", "H -1.324 1.498 2.024"], "the reactants' complex": ["O 0.445 1.528 -0.338", "Si 0.816 0.406 -1.401", "O -0.474 -0.281 -2.178", "O 1.701 0.939 -2.713", "Sn 2.175 -1.484 -0.251", "O 0.259 0.752 2.167", "O -1.237 -1.489 1.710", "O -2.613 -0.472 -0.483", "O -2.098 2.232 -0.129", "H 0.377 1.065 1.214", "H -1.275 -0.427 -1.609", "H 2.542 1.377 -2.512", "H 3.267 -2.337 -1.287", "H 3.158 -0.947 1.067", "H 1.188 -2.730 0.436", "H 1.149 0.510 2.463", "H -0.675 -0.698 1.921", "H -0.607 -2.131 1.344", "H -2.181 -0.878 0.307", "H -2.581 0.497 -0.300", "H -1.118 2.017 -0.206", "H -2.218 2.550 0.778"], "saddle 1": ["O -0.729 -3.142 0.658", "Si -0.302 -1.513 0.570", "O -0.578 -1.056 2.150", "O -1.417 -0.962 -0.512", "Sn 2.108 -1.765 -0.258", "O 0.502 0.812 0.562", "O -1.852 1.611 -1.508", "O 0.909 1.668 -1.839", "O -1.394 2.487 1.103", "H -1.650 -3.330 0.899", "H -0.375 -0.111 2.254", "H -1.476 -0.017 -0.783", "H 3.253 -0.975 0.759", "H 2.323 -1.089 -1.829", "H 2.663 -3.401 -0.388", "H 1.295 0.903 1.110", "H -0.920 1.710 -1.811", "H -1.849 2.041 -0.623", "H 0.824 1.315 -0.881", "H 1.274 0.924 -2.340", "H -0.621 1.831 0.972", "H -1.989 2.058 1.736"], "intermediate 1": ["O -0.541 -2.928 0.520", "Si -0.186 -1.218 0.593", "O -0.598 -1.141 2.238", "O -1.398 -0.835 -0.507", "Sn 2.219 -1.834 -0.260", "O 0.356 0.540 0.607", "O -1.894 1.863 -1.568", "O 0.911 1.603 -1.825", "O -1.448 2.476 1.145", "H -1.466 -3.133 0.734", "H -0.545 -0.246 2.602", "H -1.509 0.098 -0.772", "H 3.513 -0.869 0.390", "H 2.412 -1.596 -1.972", "H 2.786 -3.460 -0.033", "H 1.140 0.687 1.158", "H -0.949 1.867 -1.835", "H -1.874 2.213 -0.651", "H 0.785 1.184 -0.932", "H 1.194 0.874 -2.397", "H -0.779 1.747 1.038", "H -2.128 2.108 1.729"], "saddle 2": ["O 1.839 -0.376 -1.587", "Si 1.131 -0.030 -0.079", "O 2.303 0.920 0.624", "O 1.318 -1.688 0.316", "Sn -0.588 1.800 -1.494", "O -0.114 0.206 1.090", "O -0.764 -3.047 -0.932", "O -2.426 -1.118 0.197", "O 0.853 1.920 2.937", "H 1.790 0.363 -2.209", "H 2.038 1.341 1.466", "H 1.012 -1.878 1.215", "H -0.909 3.317 -0.652", "H -2.264 1.236 -1.591", "H -0.465 2.445 -3.139", "H -0.970 -0.239 0.894", "H 0.060 -2.644 -0.570", "H -0.674 -2.979 -1.895", "H -2.612 -0.456 -0.491", "H -1.928 -1.830 -0.272", "H 0.305 1.287 2.414", "H 1.066 1.449 3.757"], "intermediate 2": ["O 1.718 0.308 0.282", "Si 0.440 0.734 -0.655", "O 0.280 2.348 -0.680", "O 0.690 0.271 -2.207", "Sn 2.648 -3.182 -1.484", "O -0.835 -2.519 0.502", "O -1.022 3.600 1.304", "O -0.951 0.092 -0.054", "O -2.636 1.425 1.639", "H -0.935 -0.880 0.172", "H -0.481 3.712 2.101", "H 1.252 -0.528 -2.351", "H 0.878 -3.494 -1.234", "H 2.667 -2.093 -0.030", "H 2.248 -1.772 -2.558", "H -0.158 -2.879 -0.118", "H -0.172 2.821 0.071", "H -1.669 2.884 1.527", "H 2.078 -0.605 0.172", "H -2.087 0.898 1.008", "H -3.500 1.516 1.210", "H -0.453 -2.660 1.383"], "saddle 3": ["O -0.996 0.851 -1.567", "Si -0.150 -0.566 -1.845", "O 1.362 -0.057 -2.235", "O -0.765 -1.313 -3.184", "Sn -1.872 -0.455 2.019", "O 2.571 0.926 0.012", "O 0.239 2.414 0.424", "O -0.239 -1.556 -0.593", "O 1.885 -1.552 1.070", "H 2.412 0.091 0.513", "H 1.887 0.335 -1.490", "H -0.756 -0.818 -4.016", "H -1.272 1.097 2.585", "H -3.583 -0.099 1.950", "H -1.805 -1.359 3.516", "H 1.818 1.511 0.261", "H -0.186 2.101 1.242", "H -0.241 1.933 -0.288", "H -1.913 0.754 -1.268", "H -0.993 -1.124 0.487", "H 1.495 -1.505 1.955", "H 1.103 -1.607 0.454"], "the products' complex": ["O -1.839 -1.303 1.222", "Si -1.896 0.080 0.290", "O -3.446 0.631 0.549", "O -0.745 1.108 0.654", "Sn 2.094 -1.833 0.137", "O -1.935 -0.374 -1.295", "O -0.090 0.713 -3.000", "O 0.656 0.799 2.871", "O 1.165 1.883 -0.912", "H -0.954 -1.669 1.376", "H -3.656 0.894 1.457", "H 0.428 1.575 -0.281", "H 3.153 -3.171 -0.022", "H 1.044 -1.763 -1.209", "H 1.172 -2.019 1.571", "H -1.283 0.035 -1.915", "H -0.466 1.411 -3.557", "H 0.448 1.191 -2.313", "H 1.088 -0.062 2.764", "H 3.011 -0.391 0.239", "H 0.109 0.903 2.034", "H 1.942 1.362 -0.659"]}, "run_times": ["search by a learned potential (OrbMol-v2) plus a model of solvation, 3 runs (11 to 22 atoms): 86 to 1,334 s each on 16 vCPUs (AMD EPYC).", "convergence of saddles, with the descents to their ends, by B3LYP-D4 in C-PCM water, in PySCF, 7 runs (22 atoms): 236 to 1,260 s each on 8 vCPUs (AMD EPYC, Intel Xeon).", "relaxation of the lowest candidates by B3LYP-D4 in C-PCM water, in PySCF, 5 runs (22 atoms): 37 to 449 s each on 8 vCPUs (AMD EPYC, Intel Xeon).", "vibrations by B3LYP-D4 in C-PCM water, in PySCF, 7 runs (22 atoms): 408 to 603 s each on 16 vCPUs (AMD EPYC, Intel Xeon).", "def2-TZVPD single points in PySCF, in four functionals in SMD water, and in ωB97M-V also in C-PCM and a vacuum, 14 runs (3 to 22 atoms): 18 to 785 s each on 4 vCPUs (AMD EPYC, Intel Xeon).", "relaxation of the lowest candidates by B3LYP-D4 in C-PCM water, in PySCF, 5 runs (3 to 11 atoms): 13 to 178 s each on 4 vCPUs (AMD EPYC).", "vibrations by B3LYP-D4 in C-PCM water, in PySCF, 5 runs (3 to 11 atoms): 7 to 194 s each on 4 vCPUs (AMD EPYC).", "search by a learned potential (OrbMol-v2) plus a model of solvation, 3 runs (3 to 9 atoms): 10 to 208 s each on 4 vCPUs (AMD EPYC)."]}